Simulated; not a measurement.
{"formula": "Li4CdO3", "space_group": "R-3m", "property": "effective masses", "method": {"name": "r²SCAN without spin–orbit coupling or phonons, as the bare bands' conductivity masses, averaged over each edge's carriers at 300 K", "program": "The DFT code and BoltzTraP2 26.3.1", "known_error": "In our tests against HSE06 with spin–orbit coupling, r²SCAN's mean masses were 8% off for the electrons of 12 semiconductors and 13% off for the holes of nine, which were mostly too light."}, "notes": ["A carrier's mass is the harmonic mean over directions.", "The distance to the next band is the least at one k-point, among the states within 0.1 eV of the edge.", "Coordinates of k are in the reciprocal axes of the conventional cell.", "The remaining notes are on the crystal's structure and ground state.", "The gap in r²SCAN is typically 20 to 30% too narrow, by our tests."], "values": {"electron_mass_mₑ": 0.64, "electron_masses_by_direction_mₑ": {"in the ab plane": 0.57, "along c": 0.85}, "electron_density_of_states_mass_mₑ": 0.62, "effective_density_of_conduction_states_at_300_K_per_cm3": 1.2e+19, "conduction_bottom_at": "Γ", "distance_to_the_next_conduction_band_eV": 3.24, "hole_mass_mₑ": 2.1, "hole_masses_by_direction_mₑ": {"in the ab plane": 1.5, "along c": 6.3}, "hole_density_of_states_mass_mₑ": 4.6, "effective_density_of_valence_states_at_300_K_per_cm3": 2.5e+20, "valence_top_at": "zone-boundary point k = (0, 0, 1.5)", "distance_to_the_next_valence_band_eV": 0.0}, "structure": {"cell": {"a": 3.265, "c": 24.193}, "sites": [["Li", "6c", 0, 0, 0.1933], ["Li", "6c", 0, 0, 0.4177], ["Cd", "3a", 0, 0, 0], ["O", "3b", 0, 0, 0.5], ["O", "6c", 0, 0, 0.2744]], "relaxed_in": "r²SCAN", "starting_structure": "a calculated one from the Open Quantum Materials Database"}, "ground_state": {"method": "r²SCAN", "program": "dft", "energy_above_hull_meV_per_atom": 1, "magnetic_order": "none"}, "notes_on_the_results": {"notes": ["Two bands meet at the valence top, to within 5 meV."]}, "run_times": {"this_property": ["r²SCAN single point with band energies, 7 runs (8 atoms, 121 k-points): from 5 s (bands at 46 k-points) to 19 s (bands at 320 k-points) on 4 vCPUs (Intel Xeon), summing to 64 s.", "BoltzTraP2, band interpolation and Boltzmann transport (8 atoms, 6 bands, 516 irreducible k-points): 50 s on 4 vCPUs (AMD EPYC).", "Together these used 7.6 vCPU-minutes."]}}